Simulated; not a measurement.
{"formula": "CaMg(AsO4)F", "space_group": "C2/c", "property": "point defect", "of": {"defect": "Li on Mg's site"}, "method": {"name": "HSE06 supercell at one k-point, with the atoms held where r²SCAN left them after a search in PBEsol, and corrected for its size", "program": "VASP 6.6.1, with our DFT code for the band gap and the permittivities, and pydefect 0.10.1 for the correction", "known_error": "Only two deep acceptors' levels were checked, which were 0.06 and 0.13 eV deeper than measured; it binds localised holes less deeply than our study in r²SCAN, by up to 2 eV in the widest gaps."}, "notes": ["Charges from +1 to −1 were calculated, in a supercell of 80 atoms whose images lie 10.0 Å apart. There, at one mean-value k-point, away from Γ, VASP relaxed ten defect structures with PBEsol, and then, with r²SCAN, the best at each charge that the defect held. A relaxation stops, often at its first step in the second functional, once it is predicted to gain under 4 meV more in the first or 8 meV in the second, and that gain is counted. One that runs out of steps may have up to 50 meV left. The size correction (after Kumagai and Oba) uses a static permittivity of 7.9 to 15.1 by axis.", "Only the nearest neighbours are listed, so longer bonds may be left out.", "The remaining notes are on the crystal's structure and ground state.", "The gap in r²SCAN is typically 20 to 30% too narrow, by our tests."], "caution": "Some of these results are doubtful; see the notes after them.", "values": {"host_band_gap_eV": 6.32, "stable_charges": [0, -1], "further_charges_may_be_stable": true, "transition_levels": [{"charges": "0/-1", "above_valence_band_eV": 0.91, "below_conduction_band_eV": 5.4}]}, "structure": {"cell": {"a": 6.698, "b": 8.944, "c": 7.066, "beta": 113.42}, "sites": [["Ca", "4e", 0, 0.3322, 0.25], ["Mg", "4a", 0, 0, 0], ["As", "4e", 0, 0.6787, 0.25], ["O", "8f", 0.1133, 0.2152, 0.6203], ["O", "8f", 0.179, 0.438, 0.9231], ["F", "4e", 0, 0.0818, 0.25]], "relaxed_in": "r²SCAN", "starting_structure": "a calculated one from the Materials Project"}, "ground_state": {"method": "r²SCAN", "program": "our DFT code", "energy_above_hull_meV_per_atom": 0, "magnetic_order": "none"}, "notes_on_the_results": {"notes": ["VASP then ran HSE06 on two of the defect's structures and on the perfect cell, with the atoms held. Those are the states that were stable in r²SCAN or might become so, and the hybrid hasn't tested any other charge. The valence-band top is the perfect cell's highest level, moved by r²SCAN's step from its k-point to the true top, and the gap of 6.3 eV is HSE06's by our DFT code.", "As the Fermi level rises through the gap, the defect's charge goes from 0 to −1. (0/−1) lies 0.91 eV above the valence-band top and 5.40 eV below the conduction-band bottom. No positive state was found to be stable in the gap (but no starting structure put a second hole into the first one's distortion).", "Counting from the valence-band top, the study from r²SCAN's energies, in the same gap, has (0/−1) at 1.76 eV. That study's energy at a charge of 0 isn't plain r²SCAN's, whose self-interaction tends to spread a carrier. The trapped hole's energy is taken from its orbital, as calculated in the same structure without that carrier.", "At a charge of −1, it has 2 F at 1.84 Å and 4 O at 2.19 to 2.26 Å, where Mg had 2 F at 1.91 Å and 4 O at 2.07 to 2.12 Å. At a charge of 0, with one unpaired electron and 81% of the atoms' spin on one O, it has 2 F at 1.85 Å and 3 O at 1.98 to 2.21 Å, where Mg had 2 F at 1.91 Å and 4 O at 2.07 to 2.12 Å (of which 1 O is now 2.42 Å away), and lies 0.3 Å off the site.", "At a charge of 0, HSE06 leaves a force of 0.8 eV/Å, net of any in the perfect cell, on an atom, so that state might gain up to some tenths of an eV by relaxing. With self-interaction taken out, the study in r²SCAN traps a hole 1.76 eV from the valence-band top, at a charge of 0. Methods can differ by half an eV or more on such a carrier, even on one structure.", "HSE06 often makes so wide a gap too narrow, by a few tenths of an eV or, in the widest, by over 2 eV, so levels may lie further from one edge or both than is given, and one just inside the true gap may be missed.", "The remaining notes are on the crystal's structure and ground state.", "The crystal's relaxation began in space group Cc with 16 atoms in the primitive cell, and ended within 0.03 Å of the higher symmetry of space group C2/c."]}, "run_times": {"this_property": ["Our DFT code, r²SCAN single point (16 atoms, 48 k-points): 9 s on 4 vCPUs (AMD EPYC).", "Our DFT code, HSE06 single point (16 atoms, 30 k-points): 26 s on 16 vCPUs (AMD EPYC).", "Our DFT code, r²SCAN single point with band energies (16 atoms, 120 k-points, bands at 4 k-points): 17 s on 4 vCPUs (AMD EPYC).", "Our DFT code, r²SCAN DFPT Γ-point phonons, permittivity and Born charges with their ground state (16 atoms, 48 k-points, further k-points of its own for the field's response): 34 s on 16 vCPUs (AMD EPYC).", "pydefect, finite-size charge corrections, 18 runs: 2 to 3 s each on 4 vCPUs (AMD EPYC), summing to 40 s.", "Its runs, timed or not, include those on the perfect crystal, and the semilocal search for the defect's structures."]}}